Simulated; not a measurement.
{"title": "On NiCl₂(10-14), one Ni atom takes 2 CH₃COO in exchange for the surface's halide", "sort": "ligand exchange", "process": "A model of a step in thermal atomic layer etching. Materials and reagents are varied systematically, so this pair needn't be a known or workable etch.", "surface": "NiCl₂(10-14). The reacting atom is one of the top Ni atoms, chosen for its low coordination. It starts with 5 Cl as neighbours, of which no Cl is terminal.", "notation": "Each energy is that of its equation's right side less the left, so it's negative where energy is released. What isn't in square brackets is a gas.", "series": [{"series": "On chlorides, heavier halides and chlorinated surfaces, a metal atom takes 2 CH₃COO in exchange for the surface's halide", "what_changes": "the surface", "here": "NiCl₂(10-14)"}, {"series": "On the (10-14) face of a dichloride of the CdCl₂ type, a metal atom takes 2 CH₃COO in exchange for the surface's halide", "what_changes": "the compound", "here": "NiCl₂"}, {"series": "On NiCl₂(10-14), one Ni atom takes 2 of an anionic ligand in exchange for the surface's halide", "what_changes": "the ligand", "here": "CH₃COO"}, {"series": "On NiCl₂(10-14), one Ni atom takes one CH₃COO after another", "what_changes": "their number", "here": 2}, {"series": "On chlorides, heavier halides and chlorinated surfaces, a metal atom takes as many CH₃COO as its valence", "what_changes": "the surface", "here": "NiCl₂(10-14)"}], "method": {"slab": "The slab was cut from the crystal, at r²SCAN+rVV10's lattice, as a stoichiometric and nonpolar one whose ending the learned potential PET-MAD chose. Both its sides were relaxed in r²SCAN+rVV10 before its lowest atoms were held. Its ions start in high spin, all parallel. The searches for lower electronic states keep that order, and no Hubbard U is used. For this record DFT relaxed all but the 18 held atoms of the slab's 72 (Ni₂₄Cl₄₈), in a periodic cell of 12.48 by 12.48 Å at 112° (1.44 nm²) that is 27.5 Å high.", "dft": "Plane-wave PAW DFT in our DFT code, with a cutoff of 570 eV (around which the plane waves fade out), the Γ point alone, Gaussian smearing of 0.02 eV and a dipole correction. Each gas is one molecule in a box, at the same cutoff. Structures were converged on r²SCAN+rVV10's own forces, to 0.03 eV/Å unless a doubt says otherwise, by our optimiser, in which a learned potential only chooses the next point. Each energy is then a single point with a search for lower electronic states, magnetic ones included. The values in HSE06-D3(BJ), rev-vdW-DF2, RPBE and ωB97M-V are such single points on r²SCAN+rVV10's structures, and not those methods' own minima or saddles. RPBE has no dispersion term, so can put a state that dispersion binds, as it does a large adsorbed molecule, far too high.", "search": "Each changed surface was searched with the potential PET-MAD-S 1.6, learned from r²SCAN without spin, with D3(BJ) added, in 144 to 480 relaxations from random starts, short hot dynamics, ligands placed anew and hops of anions. That potential was shown Mg in place of Ni, and Zn for the reacting atom. The lowest forms were then annealed and ranked again by a second learned potential, for further starts. Only forms in which every ligand is whole and bonded to the reacting atom, and no other metal atom has moved by over 1.6 Å, were counted. Those counts include a deeper search, from new starts and with more moves of anions, for the surface with 2 CH₃COO on its Ni atom and 2 Cl fewer and the surface without its Ni atom and 2 Cl. The vacancy was also searched without the limit on moves, which gained 0.1 eV at most. Molecules' shapes and spins were searched with the learned potential OrbMol-v2. DFT relaxed the lowest one or few of each, and its own lowest is given. A lower form may exist.", "crystal": "The bulk crystal is NiCl₂ in the space group R-3m, relaxed in r²SCAN+rVV10, with a 7×7×7 mesh of k-points. It starts as a ferromagnet, and its largest moment in μB ends at 1.7 in HSE06-D3(BJ), 1.5 in RPBE, 1.4 in rev-vdW-DF2, 1.6 in r²SCAN+rVV10 and 1.7 in ωB97M-V."}, "known_errors": ["This sort missed our check against the temperatures at which chlorosilanes and TiCl₄ begin to etch fluoride powders, which tests only an order. Over 17 cases, the energy of an atom's whole removal from one flat face in r²SCAN+rVV10 put 28 of 38 like pairs (74%) in the measured order, where the mark was 75% and chance gives 50%. Those cases rest on seven slabs, and no other ligand or sort of surface was tested.", "A search with twice the effort and another seed led DFT to a form of one of the changed surfaces over 0.1 eV lower in 11 of 46 repeated cases (by up to 1.33 eV). Those repeats were made without any deeper search. On halides, slabs with 1.5 to 2.1 times the atoms changed 12 cases' energies by 0.076 eV on average (2.1% of their mean size), and by at most 0.22. VASP, on the same structures and where it found the same total moments, changed 26 cases' energies by 0.035 eV on average (1.3% of their mean size), and by at most 0.18. A finer k-mesh changed 24 cases' energies by 0.007 eV on average (0.2% of their mean size), and by at most 0.08.", "With two or more ligands on the atom, one search alone can miss a far lower form. ", "Molecules and crystals passed our check of the changes between like cases, against measured or tabulated enthalpies, which include the vibrations that these energies lack. r²SCAN+rVV10's mean errors, with their shares of the enthalpies' mean size, were 0.17 eV (5%) for 19 sublimations of halides, 0.10 eV (9%) for 13 gaseous dimers and adducts, 0.31 eV (33%) for 9 gas reactions that each exchange two to four F for Cl (half of it from InF₃ alone) and 0.33 eV (35%) for 4 reactions that form gaseous acetylacetonates. In the first two groups its values mostly lie above the enthalpies. On r²SCAN+rVV10's structures the four shares were 4, 8, 50 and 52% in HSE06-D3(BJ); 11, 10, 39 and 46% in rev-vdW-DF2; 43, 42, 41 and 53% in RPBE; 4, 5, 35 and 24% in ωB97M-V.", "Energies are electronic ones, extrapolated to no smearing, with no zero-point, thermal or entropy terms and no spin–orbit coupling. They hold for this slab and coverage, and the slab's size wasn't varied for this case.", "These are differences between minima. No barrier was calculated, nor any decomposition of the ligands, and each gas is the one written molecule, though some would condense or form larger ones."], "doubts": ["Some of these results are doubtful; see the notes after them."], "values": [{"quantity": "energy to take up the last ligand from its acid", "definition": "[the surface with 1 CH₃COO on its Ni atom and 1 Cl fewer] + CH₃COOH → [the surface with 2 CH₃COO on its Ni atom and 2 Cl fewer] + HCl", "eV": {"r²SCAN+rVV10": 0.19, "HSE06-D3(BJ)": 0.38, "rev-vdW-DF2": 0.37, "RPBE": 0.94, "ωB97M-V": 0.13}, "agreement": "The 4 methods with dispersion agree on the sign, and span 0.25 eV, or 132% of r²SCAN+rVV10's value. RPBE, without dispersion, has the same sign as r²SCAN+rVV10."}, {"quantity": "energy for the atom to leave with its ligands", "definition": "[the surface with 2 CH₃COO on its Ni atom and 2 Cl fewer] → [the surface without its Ni atom and 2 Cl] + Ni(CH₃COO)₂", "eV": {"r²SCAN+rVV10": 3.15, "HSE06-D3(BJ)": 2.95, "rev-vdW-DF2": 1.96, "RPBE": 0.19, "ωB97M-V": 3.38}, "agreement": "The 4 methods with dispersion agree on the sign, and span 1.42 eV, or 45% of r²SCAN+rVV10's value. RPBE, without dispersion, has the same sign as r²SCAN+rVV10."}, {"quantity": "energy for the atom to leave as its plain halide", "definition": "[the starting surface] → [the surface without its Ni atom and 2 Cl] + NiCl₂", "eV": {"r²SCAN+rVV10": 3.42, "HSE06-D3(BJ)": 3.31, "rev-vdW-DF2": 2.75, "RPBE": 1.39, "ωB97M-V": 3.47}, "agreement": "The 4 methods with dispersion agree on the sign, and span 0.72 eV, or 21% of r²SCAN+rVV10's value. RPBE, without dispersion, has the same sign as r²SCAN+rVV10."}, {"quantity": "energy of the whole removal from this site", "definition": "[the starting surface] + 2 CH₃COOH → [the surface without its Ni atom and 2 Cl] + Ni(CH₃COO)₂ + 2 HCl", "eV": {"r²SCAN+rVV10": 3.59, "HSE06-D3(BJ)": 3.71, "rev-vdW-DF2": 2.7, "RPBE": 1.76, "ωB97M-V": 3.73}, "agreement": "The 4 methods with dispersion agree on the sign, and span 1.03 eV, or 29% of r²SCAN+rVV10's value. RPBE, without dispersion, has the same sign as r²SCAN+rVV10."}, {"quantity": "energy of the whole removal from the bulk crystal", "definition": "[one Ni atom's share of the bulk crystal] + 2 CH₃COOH → Ni(CH₃COO)₂ + 2 HCl", "eV": {"r²SCAN+rVV10": 2.78, "HSE06-D3(BJ)": 2.97, "rev-vdW-DF2": 1.98, "RPBE": 1.26, "ωB97M-V": 2.89}, "agreement": "The 4 methods with dispersion agree on the sign, and span 0.99 eV, or 36% of r²SCAN+rVV10's value. RPBE, without dispersion, has the same sign as r²SCAN+rVV10."}], "notes": ["For Ni(CH₃COO)₂, a form whose total moment is 2 μB larger lies only 0.07 eV higher in r²SCAN+rVV10. The other methods didn't calculate it."], "states": {"about": "All of these are r²SCAN+rVV10's, unless a key names another method. An atom's number is its place in the cell, and a bonded neighbour is any atom within about 1.3 times the sum of the covalent radii. Atoms' moments are Hirshfeld's. A slab's gap and edges are those of the whole thin slab at its k-points, surface states and underside included, so they aren't the material's own. Where a molecule has no bound empty level, its LUMO is a state of its box. The dipole is the whole cell's, and is positive where its positive end is on top. Numbers differ from state to state. Positions are those of the reacting atom, its ligands and their bonded neighbours, or of the atoms around a vacancy, with the vacuum along +z.", "each": [{"state": "the starting surface", "formula": "Ni₂₄Cl₄₈", "bonded_neighbours_Å": {"Ni23": "Cl61 2.30, Cl66 2.30, Cl48 2.32, Cl58 2.41, Cl57 2.41"}, "bonds_that_tie_it_to_the_surface_Å": {"Ni23": [2.3, 2.3, 2.32, 2.41, 2.41]}, "bader_charges_e": {"Ni23": 1.11}, "moments_muB": {"cell": 48.0, "Ni23": 1.62, "sizes on the other Ni": "1.59 to 1.62"}, "gap_eV": {"r²SCAN+rVV10": 1.77, "HSE06-D3(BJ)": 3.66}, "band_edges_from_the_vacuum_eV": {"r²SCAN+rVV10": {"highest_filled": -6.74, "lowest_empty": -4.97}, "HSE06-D3(BJ)": {"highest_filled": -7.54, "lowest_empty": -3.88}}, "dipole_e_Å": 0.0, "positions_Å": "Ni23 9.66 1.98 13.49; Cl48 9.74 2.10 11.17; Cl57 9.17 4.34 13.56; Cl58 12.03 2.41 13.56; Cl61 10.26 -0.20 13.86; Cl66 7.41 1.73 13.87"}, {"state": "the surface with 1 CH₃COO on its Ni atom and 1 Cl fewer", "formula": "Ni₂₄C₂H₃O₂Cl₄₇", "other_starts_relaxed_by_dft_lie_higher_by_eV": [0.0, 0.0, 0.09, 0.37], "bonded_neighbours_Å": {"Ni23": "O72 2.05, Cl65 2.30, Cl48 2.31, Cl58 2.38, Cl57 2.39"}, "bonds_that_tie_it_to_the_surface_Å": {"Ni23": [2.3, 2.31, 2.38, 2.39]}, "ligands'_bonds_to_metal_atoms_Å": ["CH₃COO: O72–Ni23 2.05, O72–Ni24 2.17, O75–Ni24 2.03"], "rise_from_its_starting_place_Å": -0.01, "bader_charges_e": {"Ni23": 1.16, "O72": -1.22, "O75": -1.19, "sum over the ligands": -0.63}, "moments_muB": {"cell": 48.0, "Ni23": 1.64, "sizes on the other Ni": "1.59 to 1.62"}, "gap_eV": {"r²SCAN+rVV10": 1.64, "HSE06-D3(BJ)": 3.52}, "dipole_e_Å": 0.2}, {"state": "the surface with 2 CH₃COO on its Ni atom and 2 Cl fewer", "formula": "Ni₂₄C₄H₆O₄Cl₄₆", "other_starts_relaxed_by_dft_lie_higher_by_eV": [0.0, 0.0, 0.04, 0.18], "bonded_neighbours_Å": {"Ni23": "O78 2.05, O71 2.10, O81 2.18, Cl64 2.33, Cl48 2.36, Cl57 2.46"}, "bonds_that_tie_it_to_the_surface_Å": {"Ni23": [2.33, 2.36, 2.46]}, "ligands'_bonds_to_metal_atoms_Å": ["CH₃COO: O71–Ni23 2.10, O71–Ni24 2.13, O74–Ni24 2.03", "CH₃COO: O78–Ni23 2.05, O81–Ni19 2.21, O81–Ni23 2.18"], "rise_from_its_starting_place_Å": 0.04, "bader_charges_e": {"Ni23": 1.22, "O71": -1.22, "O74": -1.21, "O78": -1.21, "O81": -1.25, "sum over the ligands": -1.27}, "moments_muB": {"cell": 48.0, "Ni23": 1.64, "sizes on the other Ni": "1.59 to 1.63"}, "gap_eV": {"r²SCAN+rVV10": 1.72, "HSE06-D3(BJ)": 3.6}, "band_edges_from_the_vacuum_eV": {"r²SCAN+rVV10": {"highest_filled": -6.44, "lowest_empty": -4.72}, "HSE06-D3(BJ)": {"highest_filled": -7.28, "lowest_empty": -3.68}}, "dipole_e_Å": 0.25, "positions_Å": "Ni19 12.08 2.48 11.19; Ni23 9.76 2.02 13.53; Ni24 12.45 -0.01 13.47; Cl48 9.72 2.06 11.17; Cl57 9.18 4.42 13.46; Cl64 7.49 1.77 13.96; O71 10.35 0.03 13.81; C72 10.63 -0.19 15.06; C73 9.53 -0.40 16.04; O74 11.84 -0.20 15.39; H75 9.02 0.56 16.19; H76 9.92 -0.75 16.99; H77 8.80 -1.09 15.63; O78 10.81 2.58 15.20; C79 11.91 2.55 14.63; C80 13.18 2.84 15.35; O81 11.93 2.16 13.37; H82 14.01 2.98 14.67; H83 13.05 3.71 15.99; H84 13.38 1.97 16.00"}, {"state": "CH₃COOH", "formula": "C₂H₄O₂", "bonded_neighbours_Å": {"H1": "O2 0.97"}, "bader_charges_e": {"H1": 0.59, "O5": -1.23}}, {"state": "HCl", "formula": "HCl", "bonded_neighbours_Å": {"H1": "Cl2 1.28"}, "bader_charges_e": {"H1": 0.29, "Cl2": -0.29}}, {"state": "the surface without its Ni atom and 2 Cl", "formula": "Ni₂₃Cl₄₆", "other_starts_relaxed_by_dft_lie_higher_by_eV": [0.0, 1.11], "bonded_neighbours_Å": {"Cl47": "Ni19 2.32, Ni16 2.32", "Cl57": "Ni23 2.20, Ni19 2.41", "Cl56": "Ni22 2.20, Ni16 2.41", "Ni23": "Cl57 2.20, Cl59 2.24, Cl60 2.29, Cl58 2.30", "Ni22": "Cl56 2.20, Cl63 2.24, Cl54 2.29, Cl45 2.29", "Cl59": "Ni23 2.24, Ni17 2.34", "Ni21": "Cl52 2.36, Cl53 2.37, Cl55 2.38, Cl58 2.40, Cl33 2.40, Cl60 2.44", "Ni17": "Cl61 2.29, Cl33 2.32, Cl59 2.34, Cl48 2.39, Cl60 2.41"}, "moments_muB": {"cell": 46.0, "sizes on the other Ni": "1.59 to 1.64"}, "gap_eV": {"r²SCAN+rVV10": 1.41, "HSE06-D3(BJ)": 3.27}, "dipole_e_Å": 0.2, "positions_Å": "Ni17 15.47 -1.84 13.50; Ni21 15.00 0.59 11.11; Ni22 6.77 4.25 13.47; Ni23 12.85 0.17 13.47; Cl47 9.73 2.09 11.12; Cl56 8.97 4.28 13.61; Cl57 12.05 2.21 13.61; Cl59 13.18 -2.00 13.97"}, {"state": "Ni(CH₃COO)₂", "formula": "NiC₄H₆O₄", "other_starts_relaxed_by_dft_lie_higher_by_eV": [0.07, 0.08], "bonded_neighbours_Å": {"Ni1": "O9 1.88, O5 1.88, O2 1.88, O12 1.88, C3 2.23, C10 2.23"}, "bader_charges_e": {"Ni1": 1.07, "O2": -1.16, "O5": -1.16, "O9": -1.16, "O12": -1.16}, "homo_lumo_gap_eV": {"r²SCAN+rVV10": 2.29, "HSE06-D3(BJ)": 5.28}, "positions_Å": "Ni1 10.02 9.50 8.02; O2 8.37 9.68 7.14; C3 8.39 10.92 7.46; C4 7.29 11.85 7.13; O5 9.43 11.28 8.12; H6 6.86 11.59 6.17; H7 6.51 11.76 7.89; H8 7.65 12.88 7.13; O9 10.61 7.72 7.92; C10 11.64 8.08 8.57; C11 12.74 7.14 8.90; O12 11.67 9.31 8.89; H13 12.36 6.12 8.97; H14 13.49 7.18 8.11; H15 13.22 7.44 9.83"}, {"state": "NiCl₂", "formula": "NiCl₂", "bonded_neighbours_Å": {"Ni1": "Cl3 2.04, Cl2 2.04"}, "bader_charges_e": {"Ni1": 0.99, "Cl3": -0.49}, "moments_muB": {"molecule": 2.0, "Ni1": 1.55, "Cl2": 0.22, "Cl3": 0.22}}]}, "notes_on_the_results": {"doubts": ["The single point of Ni(CH₃COO)₂ has a force of 0.19 eV/Å, where the run that made its structure had 0.01."]}, "run_times": ["r²SCAN+rVV10 relaxation in our DFT code, with the learned potential PET-MAD choosing the steps, 18 runs (69 to 84 atoms): 149 to 1,961 s each on 16 vCPUs (AMD EPYC, Intel Xeon).", "r²SCAN+rVV10 single point in our DFT code, with a search for lower electronic states, 17 runs (69 to 84 atoms): 85 to 354 s each on 16 vCPUs (AMD EPYC, AMD EPYC 9755, Intel Xeon, Intel Xeon 6975P-C).", "search for low forms with the learned potential PET-MAD and D3(BJ), 5 runs (69 to 84 atoms): 631 to 1,343 s each on 16 vCPUs (AMD EPYC, Intel Xeon).", "search for low forms with the learned potential PET-MAD and D3(BJ), 3 runs (69 to 72 atoms): 618 to 865 s each on 32 vCPUs (AMD EPYC, Intel Xeon).", "rev-vdW-DF2 single point in our DFT code, with a search for lower electronic states, 5 runs (69 to 84 atoms): 80 to 264 s each on 16 vCPUs (AMD EPYC, AMD EPYC 9755, Intel Xeon).", "RPBE single point in our DFT code, with a search for lower electronic states, 5 runs (69 to 84 atoms): 42 to 139 s each on 16 vCPUs (AMD EPYC, Intel Xeon, Intel Xeon 6975P-C).", "HSE06-D3(BJ) single point in our DFT code, with a search for lower electronic states, 3 runs (69 to 72 atoms): 21 to 25 s each on one H200.", "ωB97M-V single point in our DFT code, with a search for lower electronic states, 3 runs (69 to 72 atoms): 49 to 63 s each on one H200.", "anneals by molecular dynamics, and relaxations with a learned potential, and not DFT, 4 runs (69 to 84 atoms): 103 to 127 s each on one shared H100.", "HSE06-D3(BJ) single point in our DFT code, with a search for lower electronic states, 2 runs (78 to 84 atoms): 22 to 27 s each on one H100.", "ωB97M-V single point in our DFT code, with a search for lower electronic states, 2 runs (78 to 84 atoms): 46 to 62 s each on one H100.", "search for a molecule's low forms with the learned potential OrbMol-v2, 4 runs (2 to 15 atoms): 9 to 71 s each on 8 vCPUs (AMD EPYC, Intel Xeon).", "r²SCAN+rVV10 relaxation of a molecule in our DFT code, with the learned potential OrbMol-v2 choosing the steps, 6 runs (2 to 15 atoms): 13 to 520 s each on 16 vCPUs (AMD EPYC, Intel Xeon).", "r²SCAN+rVV10 single point of a molecule in our DFT code, with a search for lower electronic states, 3 runs (2 to 8 atoms): 37 to 88 s each on 8 vCPUs (AMD EPYC).", "rev-vdW-DF2 single point of a molecule in our DFT code, with a search for lower electronic states, 3 runs (2 to 8 atoms): 21 to 54 s each on 8 vCPUs (AMD EPYC).", "RPBE single point of a molecule in our DFT code, with a search for lower electronic states, 3 runs (2 to 8 atoms): 9 to 25 s each on 8 vCPUs (AMD EPYC).", "HSE06-D3(BJ) single point of a molecule in our DFT code, with a search for lower electronic states, 2 runs (2 to 8 atoms): 17 to 28 s each on 8 vCPUs (AMD EPYC).", "ωB97M-V single point of a molecule in our DFT code, with a search for lower electronic states, 2 runs (2 to 8 atoms): 60 to 117 s each on 8 vCPUs (AMD EPYC).", "r²SCAN+rVV10 single point of a molecule in our DFT code, with a search for lower electronic states, 3 runs (15 atoms): 186 to 339 s each on 16 vCPUs (AMD EPYC, Intel Xeon).", "rev-vdW-DF2 single point of a molecule in our DFT code, with a search for lower electronic states (15 atoms): 47 s on 16 vCPUs (AMD EPYC).", "RPBE single point of a molecule in our DFT code, with a search for lower electronic states (15 atoms): 76 s on 16 vCPUs (Intel Xeon).", "HSE06-D3(BJ) single point of a molecule in our DFT code, with a search for lower electronic states (15 atoms): 20 s on one H100.", "ωB97M-V single point of a molecule in our DFT code, with a search for lower electronic states (15 atoms): 39 s on one H100.", "HSE06-D3(BJ) single point of a molecule in our DFT code, with a search for lower electronic states (3 atoms): 13 s on one H200.", "ωB97M-V single point of a molecule in our DFT code, with a search for lower electronic states (3 atoms): 22 s on one H200.", "r²SCAN+rVV10 single point of the bulk crystal in our DFT code, with a search for lower electronic states (3 atoms): 4 s on 16 vCPUs (AMD EPYC).", "rev-vdW-DF2 single point of the bulk crystal in our DFT code, with a search for lower electronic states (3 atoms): 5 s on 16 vCPUs (AMD EPYC).", "RPBE single point of the bulk crystal in our DFT code, with a search for lower electronic states (3 atoms): 4 s on 16 vCPUs (AMD EPYC).", "HSE06-D3(BJ) single point of the bulk crystal in our DFT code, with a search for lower electronic states (3 atoms): 46 s on 16 vCPUs (AMD EPYC).", "ωB97M-V single point of the bulk crystal in our DFT code, with a search for lower electronic states (3 atoms): 14 s on one H200."]}